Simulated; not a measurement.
{"property": "hyperfine couplings of a paramagnetic defect, as ESR and ENDOR would see them", "host": "orthorhombic Si₂N₂O", "formula": "Si2N2O", "defect": "N on a site of O next to an interstitial H", "symbol": "N_O–H_i", "charge": -1, "spin_S": "1/2", "method": "Every coupling is calculated by DFT, and not measured, in the plane-wave PAW program VASP 6.6.1 (a patched build), with the tensors as in Szász, Hornos, Marsman and Gali (Phys. Rev. B 88, 075202). Each is under its method's name: the screened hybrid HSE06; DD-PBE0, an unscreened hybrid with a share of 1/ε∞ = 0.311 of exact exchange (with ε∞ from r²SCAN in our DFT code); the meta-GGA r²SCAN; or the GGA PBEsol. With less exact exchange a trapped carrier tends to spread further. The cell has 160 sites, on r²SCAN's lattice from our DFT code, with the Γ point alone, a cutoff of 400 eV and the PAW files H, N, O and Si_GW. The starting structure and the spin came from an earlier search over sites, shapes and spins, in r²SCAN and HSE06 in our DFT code. HSE06 relaxed it at that spin, aiming at forces under 0.05 eV/Å. Each method was then made self-consistent at that one structure and spin, from HSE06's orbitals. The contact term includes VASP's perturbative term for the core's polarisation at N and O, which VASP finds with a GGA's potential in every method. It leaves out the frozen core's polarisation at Si. The calculation is scalar-relativistic, with no spin–orbit coupling, and so has no g shift and no orbital term. It has no vibrations either. Nuclear spins, moments and abundances are from EasySpin's table, after Stone (IAEA INDC(NDS)-0658 and 0650).", "lab_check": "For nuclei other than transition-metal guests' own, the method passed its check against 73 measured couplings of 45 centres: HSE06's median error in a coupling's size was 7%, with 65 within 30%. DD-PBE0's was 7%, r²SCAN's 10% and PBEsol's 19%. HSE06's median error in 16 measured quadrupole couplings' sizes was 8%, and 58 of 71 centres had the point group of their source's model. Signs weren't checked, and many of the measured values were read from abstracts or from others' tables. Another 8 measured centres have no finished calculation.", "known_error": "In tests in HSE06 on a few centres, the largest coupling of the atom with the most spin changed by up to 7% in a cell twice as large (5 centres, in SiC, AlN, Si₃N₄ and HfO₂), by up to 3% with a higher cutoff and finer grids (9 centres), and by under 1% when relaxed further (10). In the first two of those tests, weaker couplings changed by up to 11% and 6%. All of those were at the Γ point. For five more centres in smaller cells of InGaZnO₄, In₂O₃ and ZnO, three of them at a mean-value point, the higher cutoff and finer grids changed none by over 4%. In narrower gaps the spin reaches further, and the errors are larger: for Se⁺ in Si, in PBEsol, 512 sites on a mesh changed the nearest Si's coupling by about 20%, and a weaker one by over a factor of two. Each PAW file was tested on a few small radicals or free ions, against all-electron X2C in PySCF in the same functional, with the coupling's operator by our own code. Each isotope below has VASP's error in a for the worst test with s-like spin, and for the worst with pure p or d spin, whose a comes from polarisation alone, where there was such a test. Those errors are percentages of the all-electron HSE06 value, and a positive one lies on the side away from zero. With p or d spin, much of r²SCAN's and PBEsol's difference from HSE06 in a is this error in the core's treatment, so b and the atoms' spins compare the functionals more fairly. The field gradients weren't tested in that way. Quadrupole couplings of B, Zn, Ga, Ge and In may be somewhat off. Searching 61 defects again, with three times the random moves, found a lower state at 7 of their 183 stable charges (4%).", "definitions": "Couplings are for H = S·A·I, with the state's whole spin S, and include the sign of the isotope's magnetic moment. The isotropic part a is the contact term. The axial part b is half of the dipolar principal value of largest size, so an axial tensor has a + 2b along its axis and a − b across it. At g = 2, 28.0 MHz splits a line by 1 mT. Vzz is the electric field gradient's principal value of largest size, and η is |Vxx − Vyy|/|Vzz|. In the methods other than HSE06, b and Vzz are from the principal values whose axes lie nearest to HSE06's. An atom's spin is the net spin, in electrons, of all the space that is nearer to it than to any other atom, so a vacancy's is shared among its neighbours. The parts by angular momentum are those within its PAW sphere, which misses much of a diffuse orbital and can take in some of a neighbour's. Places are in Å from the defect's middle. They and the axes are in the Cartesian frame of the primitive cell below. A small v is a vacancy.", "notes": ["In the search this charge was never the lowest, at any Fermi level in the gap, so it would be seen only out of equilibrium, as after light or irradiation."], "structure_in_HSE06": {"in_words": "One N lies 0.50 Å from a 2-fold site of O, with 1 H at 1.03 Å and 2 Si at 1.70 Å. One H lies between the sites, with 1 N at 1.03 Å. Those two atoms are 1.03 Å apart.", "atoms_as_element_x_y_z_spin": ["N 0.00 0.44 -0.27 0.07", "H 0.00 -0.44 0.27 0.09", "Si -1.42 1.18 -0.83 0.23", "Si 1.42 1.19 -0.84 0.23"]}, "spin_on_all_atoms_by_element": {"HSE06": {"H": 0.09, "N": 0.29, "O": 0.09, "Si": 0.53}, "DD-PBE0": {"H": 0.08, "N": 0.29, "O": 0.09, "Si": 0.53}, "r²SCAN": {"H": 0.09, "N": 0.29, "O": 0.09, "Si": 0.52}, "PBEsol": {"H": 0.09, "N": 0.3, "O": 0.1, "Si": 0.51}}, "isotopes": {"¹H": {"I": "1/2", "γ/2π_MHz/T": 42.577, "natural_abundance_percent": 99.9885, "tests_on_radicals": {"with s-like spin": {"all_electron_a_in_HSE06_MHz": 1440, "VASP's_error_percent": {"HSE06": 0, "r²SCAN": 1, "PBEsol": 0}}}}, "¹⁴N": {"I": "1", "γ/2π_MHz/T": 3.078, "Q_barn": 0.02044, "natural_abundance_percent": 99.632, "tests_on_radicals": {"with s-like spin": {"all_electron_a_in_HSE06_MHz": 127, "VASP's_error_percent": {"HSE06": 2, "r²SCAN": 13, "PBEsol": 5}}, "with pure p spin": {"all_electron_a_in_HSE06_MHz": 26.2, "VASP's_error_percent": {"HSE06": 6, "r²SCAN": 67, "PBEsol": 22}}, "VASP's_error_in_b_in_HSE06_percent": 3}}, "²⁹Si": {"I": "1/2", "γ/2π_MHz/T": -8.465, "natural_abundance_percent": 4.6832, "tests_on_radicals": {"with s-like spin": {"all_electron_a_in_HSE06_MHz": -416, "VASP's_error_percent": {"HSE06": 1, "r²SCAN": -5, "PBEsol": 2}}, "with pure p spin": {"all_electron_a_in_HSE06_MHz": -145, "VASP's_error_percent": {"HSE06": 3, "r²SCAN": -15, "PBEsol": 8}}, "VASP's_error_in_b_in_HSE06_percent": -1}}, "¹⁷O": {"I": "5/2", "γ/2π_MHz/T": -5.774, "Q_barn": -0.0256, "natural_abundance_percent": 0.038, "tests_on_radicals": {"with s-like spin": {"all_electron_a_in_HSE06_MHz": -275, "VASP's_error_percent": {"HSE06": 3, "r²SCAN": 15, "PBEsol": 6}}, "with pure p spin": {"all_electron_a_in_HSE06_MHz": -58.8, "VASP's_error_percent": {"HSE06": 5, "r²SCAN": 69, "PBEsol": 19}}, "VASP's_error_in_b_in_HSE06_percent": 2}}}, "about_the_shells": "No symmetry was imposed on the runs. The approximate point group has those of the crystal's operations that keep the nearby atoms within 0.07 Å (0.2 Å in a flexible network, if its bonds match), and the main spins and their couplings within 15%, in HSE06 or on a mesh if one was run. Spins and tensors are averaged over it, since the supercell and its k-point often have less symmetry than the defect. Where they split like nuclei by more than that, the group found is too low. A shell is the nuclei of one element that lie about as far from the defect's middle and whose principal values match within about 5% of the largest, by symmetry or by chance. Its values are their mean, and its place, neighbours and axis are those of one of them. Only the defect's own atoms, those with the most spin and the most strongly coupled are given, and none that lies nearly as close to the defect's image in the next cell. The values are for one frozen structure, whose spin can be gathered on fewer atoms than ESR finds. A real centre that hops or tunnels between like distortions shows their average, and one on another of the host's sites may differ.", "approximate_point_group": "Cs", "shells": [{"nucleus": "¹H", "count": 1, "role": "the defect's own", "place_Å": "0.00 -0.44 0.27", "from_the_nearest_atom_with_the_most_spin_Å": 2.42, "neighbours": "1 N at 1.03 Å", "spin_on_each_atom": {"HSE06": 0.085, "DD-PBE0": 0.084, "r²SCAN": 0.093, "PBEsol": 0.088}, "spin_in_its_sphere_in_HSE06": {"s": 0.037, "p": -0.002}, "isotropic_a_MHz": {"HSE06": 153, "DD-PBE0": 154, "r²SCAN": 166, "PBEsol": 132}, "axial_b_MHz": {"HSE06": 1.01, "DD-PBE0": 0.92, "r²SCAN": 1.11, "PBEsol": 1.61}, "principal_values_in_HSE06_MHz": [155, 152, 152], "axis_of_b_in_HSE06": "0.00 0.80 -0.60"}, {"nucleus": "¹⁴N", "count": 1, "role": "the defect's own", "place_Å": "0.00 0.44 -0.27", "from_the_nearest_atom_with_the_most_spin_Å": 1.7, "neighbours": "1 H at 1.03 Å and 2 Si at 1.70 Å", "spin_on_each_atom": {"HSE06": 0.072, "DD-PBE0": 0.073, "r²SCAN": 0.072, "PBEsol": 0.069}, "spin_in_its_sphere_in_HSE06": {"s": 0.032, "p": -0.003}, "isotropic_a_MHz": {"HSE06": 108, "DD-PBE0": 108, "r²SCAN": 114, "PBEsol": 104}, "core's_part_of_a_in_HSE06_MHz": 2.95, "axial_b_MHz": {"HSE06": -0.43, "DD-PBE0": -0.46, "r²SCAN": -0.59, "PBEsol": -0.22}, "principal_values_in_HSE06_MHz": [108, 108, 107], "axis_of_b_in_HSE06": "0.00 0.95 -0.31", "quadrupole_coupling_eQVzz/h_MHz": {"HSE06": 2.72, "DD-PBE0": 2.73, "r²SCAN": 2.81, "PBEsol": 2.52}, "η_in_HSE06": 0.61}, {"nucleus": "²⁹Si", "count": 2, "role": "the one with the most spin in HSE06", "place_Å": "-1.42 1.18 -0.83", "neighbours": "4 N at 1.70 to 1.82 Å", "spin_on_each_atom": {"HSE06": 0.227, "DD-PBE0": 0.23, "r²SCAN": 0.223, "PBEsol": 0.204}, "spin_in_its_sphere_in_HSE06": {"s": 0.011, "p": 0.046, "d": 0.025}, "isotropic_a_MHz": {"HSE06": -86.5, "DD-PBE0": -84.0, "r²SCAN": -100, "PBEsol": -88.5}, "axial_b_MHz": {"HSE06": -18.5, "DD-PBE0": -18.6, "r²SCAN": -18.6, "PBEsol": -17.0}, "principal_values_in_HSE06_MHz": [-124, -68.3, -67.7], "axis_of_b_in_HSE06": "0.66 0.65 -0.37"}, {"nucleus": "²⁹Si", "count": 2, "place_Å": "-2.85 0.08 -3.25", "from_the_nearest_atom_with_the_most_spin_Å": 3.02, "neighbours": "1 O at 1.63 Å and 3 N at 1.71 to 1.73 Å", "spin_on_each_atom": {"HSE06": 0.015, "DD-PBE0": 0.015, "r²SCAN": 0.016, "PBEsol": 0.017}, "spin_in_its_sphere_in_HSE06": {"s": 0.005, "p": 0.006, "d": 0.001}, "isotropic_a_MHz": {"HSE06": -52.3, "DD-PBE0": -50.0, "r²SCAN": -54.1, "PBEsol": -60.2}, "axial_b_MHz": {"HSE06": -2.28, "DD-PBE0": -2.26, "r²SCAN": -2.31, "PBEsol": -2.23}, "principal_values_in_HSE06_MHz": [-56.9, -50.2, -49.9], "axis_of_b_in_HSE06": "0.20 0.96 0.21"}, {"nucleus": "¹⁷O", "count": 1, "place_Å": "0.00 3.26 -3.20", "from_the_nearest_atom_with_the_most_spin_Å": 3.44, "neighbours": "2 Si at 1.62 Å", "spin_on_each_atom": {"HSE06": 0.068, "DD-PBE0": 0.07, "r²SCAN": 0.064, "PBEsol": 0.064}, "spin_in_its_sphere_in_HSE06": {"s": 0.003, "p": 0.016}, "isotropic_a_MHz": {"HSE06": -28.1, "DD-PBE0": -28.2, "r²SCAN": -28.5, "PBEsol": -30.0}, "core's_part_of_a_in_HSE06_MHz": 2.62, "axial_b_MHz": {"HSE06": -3.93, "DD-PBE0": -4.03, "r²SCAN": -4.18, "PBEsol": -3.5}, "principal_values_in_HSE06_MHz": [-36.0, -24.3, -24.1], "axis_of_b_in_HSE06": "0.00 -0.36 0.93", "quadrupole_coupling_eQVzz/h_MHz": {"HSE06": -5.35, "DD-PBE0": -5.39, "r²SCAN": -5.09, "PBEsol": -5.01}, "η_in_HSE06": 0.33}, {"nucleus": "¹⁴N", "count": 2, "place_Å": "-1.90 1.31 -2.52", "from_the_nearest_atom_with_the_most_spin_Å": 1.76, "neighbours": "3 Si at 1.71 to 1.76 Å", "spin_on_each_atom": {"HSE06": 0.042, "DD-PBE0": 0.043, "r²SCAN": 0.041, "PBEsol": 0.041}, "spin_in_its_sphere_in_HSE06": {"s": 0.009, "p": 0.01}, "isotropic_a_MHz": {"HSE06": 30.9, "DD-PBE0": 30.5, "r²SCAN": 32.0, "PBEsol": 32.6}, "core's_part_of_a_in_HSE06_MHz": -0.1, "axial_b_MHz": {"HSE06": 0.89, "DD-PBE0": 0.93, "r²SCAN": 0.92, "PBEsol": 0.79}, "principal_values_in_HSE06_MHz": [32.7, 30.1, 29.9], "axis_of_b_in_HSE06": "0.81 0.16 0.56", "quadrupole_coupling_eQVzz/h_MHz": {"HSE06": -2.19, "DD-PBE0": -2.21, "r²SCAN": -2.1, "PBEsol": -2.06}, "η_in_HSE06": 0.16}, {"nucleus": "¹⁴N", "count": 2, "place_Å": "-1.96 2.67 -0.05", "from_the_nearest_atom_with_the_most_spin_Å": 1.77, "neighbours": "3 Si at 1.70 to 1.77 Å", "spin_on_each_atom": {"HSE06": 0.05, "DD-PBE0": 0.051, "r²SCAN": 0.049, "PBEsol": 0.048}, "spin_in_its_sphere_in_HSE06": {"s": 0.007, "p": 0.013}, "isotropic_a_MHz": {"HSE06": 22.3, "DD-PBE0": 22.2, "r²SCAN": 23.8, "PBEsol": 23.0}, "core's_part_of_a_in_HSE06_MHz": -0.65, "axial_b_MHz": {"HSE06": 1.2, "DD-PBE0": 1.25, "r²SCAN": 1.28, "PBEsol": 1.05}, "principal_values_in_HSE06_MHz": [24.7, 21.1, 21.0], "axis_of_b_in_HSE06": "0.83 -0.15 -0.54", "quadrupole_coupling_eQVzz/h_MHz": {"HSE06": -2.3, "DD-PBE0": -2.32, "r²SCAN": -2.19, "PBEsol": -2.13}, "η_in_HSE06": 0.08}, {"nucleus": "¹⁷O", "count": 2, "place_Å": "-4.44 0.39 -3.02", "from_the_nearest_atom_with_the_most_spin_Å": 3.81, "neighbours": "2 Si at 1.62 to 1.63 Å", "spin_on_each_atom": {"HSE06": 0.004, "DD-PBE0": 0.004, "r²SCAN": 0.004, "PBEsol": 0.005}, "spin_in_its_sphere_in_HSE06": {"s": 0.001, "p": 0.001}, "isotropic_a_MHz": {"HSE06": -11.0, "DD-PBE0": -10.0, "r²SCAN": -12.5, "PBEsol": -16.6}, "core's_part_of_a_in_HSE06_MHz": -0.06, "axial_b_MHz": {"HSE06": -0.28, "DD-PBE0": -0.29, "r²SCAN": -0.3, "PBEsol": -0.27}, "principal_values_in_HSE06_MHz": [-11.6, -10.8, -10.7], "axis_of_b_in_HSE06": "0.80 0.57 0.18", "quadrupole_coupling_eQVzz/h_MHz": {"HSE06": -5.41, "DD-PBE0": -5.45, "r²SCAN": -5.17, "PBEsol": -5.11}, "η_in_HSE06": 0.06}], "agreement_between_methods": {"about": "Each is against HSE06. The overlap is 1 − Σ|s − s′|/Σ(|s| + |s′|) over all atoms, and is 1 where their spins are the same. The counts and the mean are over the shells above that have a principal value of 5 MHz or more in HSE06, and the mean is of the changes' sizes, in the principal value whose axis lies nearest to that of HSE06's largest.", "DD-PBE0": {"overlap_of_the_atoms'_spins": 0.99, "shells_with_the_same_sign_of_a": "8 of 8", "same_strongest_shell": true, "mean_change_in_the_largest_principal_value_percent": 2}, "r²SCAN": {"overlap_of_the_atoms'_spins": 0.98, "shells_with_the_same_sign_of_a": "8 of 8", "same_strongest_shell": true, "mean_change_in_the_largest_principal_value_percent": 7}, "PBEsol": {"overlap_of_the_atoms'_spins": 0.94, "shells_with_the_same_sign_of_a": "8 of 8", "same_strongest_shell": true, "mean_change_in_the_largest_principal_value_percent": 11}}, "host_crystal": {"space_group": "Cmc2_1", "primitive_cell_Å": ["0.0000 0.0000 4.8559", "4.4423 2.7505 0.0000", "-4.4423 2.7505 0.0000"], "supercell_matrix": [[-2, 2, 1], [-2, -2, -1], [0, -2, 1]], "nearest_image_Å": 13.5}, "run_times": ["a rough start in PBEsol or PBEsol+U, an HSE06 relaxation, and the couplings in HSE06 and then in the three other methods, in VASP (161 atoms): 3,920 s on 16 vCPUs (AMD EPYC)."]}